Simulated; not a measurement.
{"material": "amorphous La₄₇Hf₃₀Al₂₃ oxide", "nominal_atomic_percent": {"Al": 8.68, "Hf": 11.32, "La": 17.74, "O": 62.26}, "how_its_cells_were_made": "The learned potential PET-MAD-S 1.6 cooled 6 melts of about 98 atoms (starting temperature 4300 to 4500 K) at 95 to 99 K/ps, with its pressure corrected to DFT's, to 45% of their starting temperature, and then to 300 K in a few ps. VASP, in r²SCAN+rVV10 without spin, then relaxed each glass's atoms and volume at 0 K. Springs kept the hot anions from pairing. So fast a quench leaves more disorder than a real glass has, and the composition may really crystallise or unmix.", "cell": "Number 2 of 6. One cell's values scatter about the glass's.", "atoms_in_the_cell": {"Al": 8, "Hf": 11, "La": 18, "O": 61}, "structure": {"method": "A learned potential's quench, last relaxed in r²SCAN+rVV10 by our DFT code.", "cubic_cell_side_angstrom": 11.15, "positions_angstrom": {"Al": [[5.48, 1.06, 6.97], [8.86, 8.15, 2.98], [2.58, 4.57, 2.23], [3.19, 7.11, 3.66], [6.54, 2.81, 3.27], [10.8, 4.16, 7.79], [7.29, 8.38, 5.23], [7.95, 1.49, 5.51]], "Hf": [[6.76, 1.28, 0.42], [1.11, 3.92, 10.86], [8.51, 11.09, 2.77], [8.77, 4.55, 5.05], [3.44, 1.99, 4.46], [0.1, 6.59, 2.82], [0.99, 9.7, 8.55], [7.86, 3.34, 8.49], [6.97, 9.14, 0.49], [2.31, 6.15, 8.92], [2.93, 1.04, 0.9]], "La": [[0.04, 2.45, 2.91], [3.45, 7.91, 0.43], [8.27, 10.22, 8.21], [3.47, 8.74, 6.36], [4.65, 10.69, 9.51], [10.91, 0.88, 6.01], [5.24, 10.22, 3.55], [10.46, 7.63, 6.3], [1.74, 4.9, 5.65], [5.08, 4.65, 6.32], [2.27, 2.0, 8.11], [8.4, 4.28, 0.71], [1.07, 9.98, 3.06], [6.07, 6.01, 2.98], [6.66, 6.54, 9.52], [10.52, 7.87, 10.79], [10.52, 1.13, 10.4], [4.78, 3.8, 10.44]], "O": [[10.28, 0.26, 3.57], [1.03, 9.2, 6.44], [5.13, 3.34, 4.14], [3.84, 0.96, 2.74], [11.11, 3.33, 9.28], [6.25, 2.86, 1.58], [5.45, 8.59, 10.37], [9.46, 6.72, 1.85], [7.12, 2.8, 10.31], [2.04, 8.12, 9.46], [0.87, 5.85, 10.43], [1.09, 0.81, 1.77], [5.82, 8.2, 1.94], [6.82, 2.25, 6.64], [3.22, 8.87, 3.7], [4.02, 6.19, 10.04], [1.8, 1.75, 10.45], [1.65, 0.99, 4.62], [0.34, 0.42, 8.19], [7.05, 5.27, 5.6], [7.83, 4.09, 3.25], [0.51, 5.71, 7.58], [6.43, 5.52, 0.46], [3.2, 6.45, 7.12], [10.42, 8.58, 8.39], [4.6, 0.63, 5.49], [7.08, 10.79, 10.35], [10.44, 8.32, 3.82], [7.81, 9.57, 3.97], [5.59, 8.71, 5.37], [0.08, 10.04, 10.42], [0.51, 3.11, 6.63], [7.87, 7.11, 4.05], [9.17, 4.29, 7.12], [2.9, 3.49, 0.9], [8.17, 8.13, 10.37], [8.85, 9.36, 1.62], [8.52, 4.93, 9.66], [4.33, 6.26, 4.64], [3.25, 3.14, 6.17], [8.73, 0.1, 6.15], [1.03, 7.97, 1.64], [10.67, 3.11, 0.73], [8.69, 1.31, 1.26], [0.89, 4.96, 1.88], [8.21, 8.29, 6.69], [9.27, 2.57, 5.0], [2.25, 3.56, 3.63], [6.59, 10.84, 1.74], [2.59, 4.11, 9.23], [6.08, 4.46, 8.45], [2.9, 10.39, 8.02], [4.58, 1.75, 8.31], [3.22, 10.29, 0.49], [6.07, 10.68, 7.63], [1.59, 6.8, 4.26], [3.47, 6.11, 2.18], [8.84, 1.57, 8.69], [10.49, 5.42, 4.52], [7.19, 1.25, 3.91], [4.75, 1.37, 11.06]]}}, "density": {"method": "The volume that VASP's r²SCAN+rVV10 gave after the learned potential's quench.", "known_error": "It was 4% from the measured density (root mean square) in 45 oxide glasses and dense films.", "g_per_cm3": 6.78}, "thermal_conductivity": {"method": "Calculated by the harmonic theory of Allen and Feldman, in r²SCAN+rVV10 without spin, by our plane-wave PAW DFT code. That relaxed the cell's atoms again at its volume, to 0.003 eV/Å, and found its force constants by perturbation theory, at 500 eV and Γ. They were interpolated to 4×4×4 wavevectors, with the long-ranged forces of the Born charges. A mode's diffusivity sums its couplings to the others by the heat flux, and we gave that sum's delta function a Gaussian's standard deviation of 1 meV, which is four spacings of the lower half of the modes. The modes have Bose–Einstein statistics, and the structure is frozen at every temperature. Anharmonicity, the long free paths of sound waves, any electrons' heat and a film's interfaces are left out.", "known_error": "It usually reads low, and it failed its check on films. For about 55 bulk oxide glasses at room temperature, it gave a median 0.8 of the measured value, and 0.65 to 1.1 for eight in ten. About a quarter of those were measured as diffusivities, which we multiplied by our own heat capacities. For 19 oxide and nitride films the median was 0.8 too, but that range was 0.5 to 1.6, and it predicted the changes between one laboratory's films no better than assuming none. In–Zn and In–Ga–Zn oxides read 0.45 to 0.75, and no oxide of Hf or Zr could be checked. Other temperatures are nearly unchecked, and the cold values can be much lower still, as Si₃N₄'s was at 100 K.", "at_300_k_w_per_m_k": 0.719, "along_x_y_and_z_at_300_k_w_per_m_k": [0.718, 0.715, 0.726], "by_temperature_w_per_m_k": {"100 K": 0.369, "150 K": 0.505, "200 K": 0.603, "250 K": 0.672, "300 K": 0.719, "400 K": 0.778, "500 K": 0.809, "600 K": 0.828}}, "dielectric_response": {"method": "Perturbation theory in r²SCAN+rVV10 by our DFT code, on a shifted 2×2×2 mesh, with the ions' part from the harmonic modes at Γ. One soft mode can dominate that part in a cell.", "known_error": "These weren't themselves checked against measurements. In 356 oxide cells both constants were a median 2% above those of a method in VASP, whose static constant erred by about 25% against measured oxides. That one was 1.6 to 1.8 times too high for five of nine films with much La or Zr, and only 0.4 to 0.6 of the four highest measured constants, those of Nb₂O₅, SrTa₂O₆, LaLuO₃ and a bismuth borate.", "electronic_dielectric_constant": 4.04, "static_dielectric_constant": 22.2, "mean_born_charges_e": {"Al": 2.75, "Hf": 4.82, "La": 4.13, "O": -2.45}}, "run_times": ["r²SCAN+rVV10 relaxation, perturbation theory with a field and Allen–Feldman sums in our DFT code (98 atoms): 688 s on 16 vCPUs (AMD EPYC)."]}